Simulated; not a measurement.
{"formula": "HfSnSb", "space_group": "P4/nmm", "property": "Mössbauer parameters", "of": {"nucleus": "119Sn"}, "method": {"name": "r²SCAN", "program": "dft", "known_error": "In our tests its isomer shifts missed 27 measured ones by 0.12 mm/s on average, and its splittings were typically a quarter off, and too large for tin(II)."}, "notes": ["The parameters are for atoms at rest. Velocities are for the γ ray of 23.87 keV. The splitting has the sign of eQVzz, for the excited level's tabulated quadrupole moment Q of −132 mb (Stone, IAEA, INDC(NDS)-0833, 2021).", "The isomer shift is against CaSnO₃ or SnO₂, from the density at the nucleus by a straight line that is fitted to the measured shifts of 27 sites. How well it ranks similar crystals hasn't been tested.", "Spin–orbit coupling is left out, which can move the gradients at and beside Hf, Sn and Sb. In our tests it moved some heavy elements' by next to nothing, and Bi's in Bi₂Se₃ by over half.", "The remaining notes are on the crystal's structure and ground state.", "r²SCAN puts grey tin, the reference for Sn, about 0.1 eV per atom too far below white tin, the metal (against the real difference in Mehl et al., arXiv:2010.07168). So a metal's formation energy can be about 0.1 eV too high for each Sn atom, as our fit to measured intermetallics also finds, with a wide scatter. That changes its energy above the hull only where elemental Sn is a competing phase."], "structure": {"origin_choice": 2, "cell": {"a": 4.016, "c": 8.764}, "sites": [["Hf", "2c", 0.25, 0.25, 0.2675], ["Sn", "2a", 0.75, 0.25, 0], ["Sb", "2c", 0.25, 0.25, 0.6156]], "relaxed_in": "r²SCAN", "starting_structure": "a calculated one from the Alexandria database"}, "values": {"sites": {"Sn": {"isomer_shift_mm_per_s": 1.85, "quadrupole_splitting_mm_per_s": 1.6, "Vzz_1e21_V_per_m2": -19.3, "asymmetry": 0, "Vzz_axis": "along c"}}}, "ground_state": {"method": "r²SCAN", "program": "dft", "energy_above_hull_meV_per_atom": 33, "magnetic_order": "none"}, "notes_on_the_results": {"notes": ["By Löwdin's projections, Sn's valence shell holds 1.30 s and 2.81 p electrons, of which the p orbital along the axis of Vzz holds 1.15 electrons, and the two across it 0.83 each on average. These counts move charge from anions to cations, so they compare only between sites with like neighbours, and to about 0.03 electron. In our tests such counts followed large changes of a gradient, but not always those of about 10%. In a few test crystals an s electron was worth about +3.6 mm/s of shift, and a p electron −0.4."]}, "run_times": {"this_property": ["r²SCAN single point with electric field gradients (6 atoms, 2,800 k-points): 13 s on 16 vCPUs (AMD EPYC).", "r²SCAN single point with electric field gradients (6 atoms, 1,210 k-points): 19 s on 4 vCPUs (AMD EPYC).", "r²SCAN single point (6 atoms, 576 k-points): 22 s on 4 vCPUs (AMD EPYC).", "Together these used 6.2 vCPU-minutes."]}}